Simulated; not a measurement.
{"formula": "SnSb4Se7", "space_group": "P-3m1", "property": "electronic permittivity and Born charges", "method": {"name": "HSE06 perturbation theory, with the ions held, on the structure from r²SCAN+rVV10", "program": "dft", "known_error": "In our tests of HSE06 on 19 crystals without moments, the electronic permittivity was typically 2% from the measured one, and at worst 35% too low."}, "notes": ["The structure's stability wasn't tested in HSE06.", "The remaining notes are on the crystal's structure and ground state.", "The ground state's two gaps alone don't show whether spin–orbit coupling has inverted the bands."], "caution": "Some of these results are doubtful; see the notes after them.", "values": {"electronic_permittivity": null, "refractive_index": null, "principal_refractive_indices": null, "birefringence": null, "reflectance_below_the_gap": null, "electronic_polarisability_Å3_per_formula_unit": null, "electronic_permittivity_tensor": null, "born_charges_e": null}, "structure": {"cell": {"a": 4.059, "c": 22.803}, "sites": [["Sn", "1a", 0, 0, 0], ["Sb", "2d", "1/3", "2/3", 0.1619], ["Sb", "2d", "1/3", "2/3", 0.4182], ["Se", "1b", 0, 0, 0.5], ["Se", "2c", 0, 0, 0.2283], ["Se", "2d", "1/3", "2/3", 0.649], ["Se", "2d", "1/3", "2/3", 0.9211]], "relaxed_in": "r²SCAN+rVV10", "starting_structure": "a calculated one from the Alexandria database"}, "ground_state": {"method": "r²SCAN+rVV10", "program": "dft", "energy_above_hull_meV_per_atom": 22, "magnetic_order": "none"}, "notes_on_the_results": {"notes": ["The numbers that follow are only as calculated, and are too unsure to count as results. The response to a field didn't converge with the k-points of our usual mesh, and no finer one was run.", "Electronic permittivity ε∞, with the ions held: 22.18 in the plane of a and b and 17.05 along c, with a mean of 20.47. Well below the gap and above the vibrations, the mean gives a refractive index of 4.524, and the birefringence is 0.581, with the lower index for a field along c.", "Born charges in e, as means over directions, with their range over an element's sites: Sn +4.68, Sb +5.94 to +6.20, Se −4.90 to −3.45.", "Where the gap without exact exchange is narrow or closed, as it is here, HSE06's electronic permittivity can be far off.", "Spin–orbit coupling may invert the bands, and these values, which leave it out, could then be far off.", "The remaining notes are on the crystal's structure and ground state.", "Another structure of this formula, one built by analogy with a form of SnSb₄S₇, in space group P2_1/m, lies 14 meV per atom below the crystal.", "In r²SCAN+rVV10, a gap as narrow as this crystal's is often half the real one, or less."]}, "run_times": {"this_property": ["HSE06 single point (12 atoms, 27 k-points): 22 s on 16 vCPUs (Intel Xeon).", "HSE06 DFPT permittivity and Born charges with their ground state (12 atoms, 27 k-points): 9.7 min on 32 vCPUs (AMD EPYC).", "Together these used 5.3 vCPU-hours."]}}